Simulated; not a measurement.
{"formula": "PtGa", "space_group": "P2_13", "property": "surface energy and work function", "of": {"face": "(1 0 0)", "termination": "PtGa, with PtGa at 0.95 Å beneath it as cut"}, "method": {"name": "r²SCAN on a slab", "program": "dft", "known_error": "In our r²SCAN tests, work functions were 0.2 eV too low on average and up to 0.7 (37 faces of 16 crystals), and five elements' mean surface energies within 21% of measurement; compounds' are untested."}, "notes": ["The surface stress is rough: in our test on one face of a metal, it went from 0.8 to 1.9 N/m with the mesh and the thickness.", "The cut breaks 24.8 Pt–Ga (2.60 to 2.68 Å), 16.5 Ga–Ga (3.05 Å) and 16.5 Pt–Pt (3.03 Å) bonds per nm², for the two new faces together.", "The slab is bare and stoichiometric. A learned potential (PET-OMat) chose its cut and starting positions, from which r²SCAN relaxed it. A reconstruction may have been missed, and no other thickness was tried.", "The values leave out spin–orbit coupling.", "The remaining notes are on the crystal's structure and ground state.", "A real form can lie above another if it is made at high pressure or temperature. DFT can also misrank two forms, as r²SCAN puts rutile above anatase, and hcp Co above bcc."], "values": {"surface_energy_J_per_m2": 1.15, "work_function_eV": 4.62, "tensile_surface_stress_averaged_over_directions_N_per_m": 1.8, "outer_atoms_move_out_from_slab_middle_A": {"Ga": -0.11, "Pt": -0.23}}, "structure": {"cell": {"a": 4.919}, "sites": [["Pt", "4a", 0.3511, 0.3511, 0.3511], ["Ga", "4a", 0.657, 0.657, 0.657]], "relaxed_in": "r²SCAN", "starting_structure": "a calculated one from the Materials Project", "slab": {"atoms": 24, "thickness_A": 14.8, "surface_cell": {"a": 4.92, "b": 4.92, "gamma": 90.0}}}, "ground_state": {"method": "r²SCAN", "program": "dft", "energy_above_hull_meV_per_atom": 32, "magnetic_order": "none"}, "notes_on_the_results": {"notes": ["The remaining notes are on the crystal's structure and ground state.", "The crystal lies 32 meV per atom above another structure of this formula, one from Alexandria in space group P6_3/mmc."]}, "run_times": {"this_property": ["The learned potential PET-OMat, first guess at the structure, which DFT may not use (8 atoms): 9 s on 4 vCPUs (AMD EPYC).", "The learned potential PET-OMat, screening and relaxations of candidate slabs, 3 runs (at most 112 atoms): from 51 s (1 face) to 2.1 min (8 faces) on 16 vCPUs (AMD EPYC), summing to 4.6 min.", "r²SCAN relaxation in a fixed cell (24 atoms, 64 k-points, cell with vacuum, 5 steps): 41 s on 16 vCPUs (AMD EPYC).", "r²SCAN single point (24 atoms, 121 k-points, cell with vacuum): 46 s on 16 vCPUs (AMD EPYC).", "r²SCAN single point, 3 runs (8 atoms): from 63 s (1,694 k-points) to 3.0 min (1,672 k-points) on 4 vCPUs, summing to 5.1 min.", "r²SCAN relaxation in a fixed cell, 2 runs (cell with vacuum, 5 steps): 47 s (24 atoms, 48 k-points) and 85 s (40 atoms, 32 k-points) on 16 vCPUs (AMD EPYC).", "r²SCAN single point, 2 runs (cell with vacuum): 49 s (24 atoms, 88 k-points) and 58 s (40 atoms, 55 k-points) on 16 vCPUs (AMD EPYC).", "Together these used 3.0 vCPU-hours.", "These runs were for 3 cuts of its faces together."]}}